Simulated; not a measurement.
{"formula": "AsSeI", "space_group": "P2_1/c", "property": "the gap and the moments in a hybrid functional", "method": {"name": "a hybrid functional, starting from the crystal as relaxed in r²SCAN+rVV10", "program": "dft", "settings": {"hybrid": "PBE0"}, "run_in": "PBE0", "as_run": ["The DFT code calculated the crystal as relaxed in r²SCAN+rVV10, with no atom moved, in PBE0, which has 25% exact exchange at every range, with the rest of exchange and correlation from PBE."], "in_general": "Bands and any moments are made self-consistent in the hybrid from the ground state's magnetic order, with atoms held and without spin–orbit coupling. The less a crystal screens, the more exact exchange it needs. In our tests against 125 nonmagnetic solids' measured gaps, HSE06 was mostly nearer where PBE0 gave under 5 eV, which averaged 0.5 too wide. PBE0 was nearer above. Beyond 6.5 eV both fell short. The DFT code gives the levels and the moments, and our own scripts find the band edges among them.", "caveats": ["Spin–orbit coupling, which is left out, may narrow this gap. In our tests on 207 iodides, pooled over methods from PBE and r²SCAN to hybrids and G₀W₀, it took 0.2 eV off the gap in the median, and up to 0.5."]}, "notes": ["The DFT code calculated the crystal as relaxed in r²SCAN+rVV10, with no atom moved, in PBE0, which has 25% exact exchange at every range, with the rest of exchange and correlation from PBE."], "structure": {"cell": {"a": 8.903, "b": 4.097, "c": 13.001, "beta": 130.51}, "sites": [["As", "4e", 0.2207, 0.1269, 0.3616], ["Se", "4e", 0.0882, 0.5458, 0.1853], ["I", "4e", 0.3587, -0.0036, 0.0808]], "relaxed_in": "r²SCAN+rVV10", "starting_structure": "a measured one from the Crystallography Open Database"}, "values": {"band_gap_by_PBE0_in_eV": 2.71}, "notes_on_the_results": {"notes": ["Band gap (PBE0): 2.71 eV, indirect, from Γ to the zone-boundary point k = (0.5, 0, 0). The least direct gap is 2.78 eV, at the zone-boundary point k = (0.5, 0, 0). Spin–orbit coupling, which is left out, may narrow this gap. In our tests on 207 iodides, pooled over methods from PBE and r²SCAN to hybrids and G₀W₀, it took 0.2 eV off the gap in the median, and up to 0.5. r²SCAN+rVV10's own gap is 1.58 eV, and its least direct gap is 1.64 eV. Here k is in the reciprocal axes of the conventional cell."]}, "run_times": {"this_calculation": ["PBE0 single point with band energies (12 atoms, 30 k-points, bands at 3 k-points): 2.4 min on 16 vCPUs (Intel Xeon)."]}}